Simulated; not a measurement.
{"series": "Guests in place of Cu at 0.0 and 5.4 Å in Cu(100)", "what_changes": "the guest", "about": "These values are gathered from the members' own records, and the series may have further members that aren't given here. A pair of members is compared in the methods that have both. The methods disagree on it if two put it in opposite orders, each by more than any stated margin, and it's otherwise too close to tell if one is within that margin. Signs are counted likewise. A percentage is null where the mean size is within the margin. Agreement between methods doesn't show that they're right.", "quantities": [{"quantity": "the formation energy at the inner site, in eV", "methods_and_checks": ["Plane-wave PAW DFT in VASP 6.6.1, with its usual datasets at 450 eV. rev-vdW-DF2 made the structures, from the proposals of the learned potential PET-MAD. RPBE, BEEF-vdW and r²SCAN+rVV10 are single points on those, with all lengths scaled to each one's own lattice. The face is an ideal one, in a small cell with no other defect, and energies are electronic unless they say otherwise. The outer site is that element's outermost, and the inner one the deepest that was calculated on the same sublattice, each with its depth under the face's outermost atoms. B, C, N, O, P, S, the halogens, Ga, As, In and Sb are counted from their hydrides less H2, H from H2, Mn from its free atom, and the rest from their solids. Our check against measurements, mostly quoted ones, had only lone atoms in pure metals, with no halogen and only two on a lattice site. It added the interstitials' zero-point energies. For the deepest H's energy against the enthalpy of solution in the bulk, in 14 cases (H), rev-vdW-DF2 was off by a mean 0.11 eV (24% of their mean size), and by 21% in the changes between them, which met our mark. The first figure is 42% in RPBE, 52% in BEEF-vdW and 23% in r²SCAN+rVV10. For the face's state against the deepest, beside the enthalpy of segregation, in 15 cases (C, S, Si and H), rev-vdW-DF2 was off by a mean 0.29 eV (23% of their mean size), and by 56% in the changes between them, which missed our mark. The first figure is 25% in RPBE, 25% in BEEF-vdW and 30% in r²SCAN+rVV10. Those on a lattice site were off by 0.70 eV (50%) and 0.75 eV (79%), against measurements that we had marked beforehand as weak."], "members": [{"member": "H", "note": "At 0.0 Å the guest lies 2.2 Å off the site, at the side of the vacancy, whose own cost these energies include. At 5.4 Å the guest lies 1.7 Å off the site, at the side of the vacancy, whose own cost these energies include.", "rev-vdW-DF2": 1.28, "RPBE": 1.28, "BEEF-vdW": 1.37, "r²SCAN+rVV10": 1.31}, {"member": "B"}, {"member": "N", "note": "At 0.0 Å the guest lies 1.9 Å off the site, beside or over the vacancy, rather than in it. At 5.4 Å the guest lies 1.7 Å off the site, beside or over the vacancy, rather than in it.", "rev-vdW-DF2": 3.47, "RPBE": 3.77, "BEEF-vdW": 3.57, "r²SCAN+rVV10": 3.71}, {"member": "O", "note": "At 0.0 Å the guest lies 2.2 Å off the site, beside or over the vacancy, rather than in it. At 5.4 Å the guest lies 0.9 Å off the site, beside or over the vacancy, rather than in it. The state at 1.8 Å isn't the lowest that was found. A structure with the guest over 2.4 Å from the site lies 1.61 eV lower, in rev-vdW-DF2 on the structures' mesh, and such structures weren't sought for themselves.", "rev-vdW-DF2": 2.55, "RPBE": 2.9, "BEEF-vdW": 2.57, "r²SCAN+rVV10": 2.67}, {"member": "F", "note": "At 0.0 Å the guest lies 2.3 Å off the site, beside or over the vacancy, rather than in it. The state at 1.8 Å isn't the lowest that was found. A structure with the guest over 2.4 Å from the site lies 1.33 eV lower, in rev-vdW-DF2 on the structures' mesh, and such structures weren't sought for themselves.", "rev-vdW-DF2": 1.84, "RPBE": 2.1, "BEEF-vdW": 1.7, "r²SCAN+rVV10": 1.88}, {"member": "Mg", "r²SCAN+rVV10": 0.06}, {"member": "Al"}, {"member": "Si", "BEEF-vdW": -0.2}, {"member": "P", "BEEF-vdW": -0.01}, {"member": "S", "note": "At 0.0 Å the guest lies 2.3 Å off the site, beside or over the vacancy, rather than in it. The state at 1.8 Å isn't the lowest that was found. A structure with the guest over 2.4 Å from the site lies 1.66 eV lower, in rev-vdW-DF2 on the structures' mesh, and such structures weren't sought for themselves."}, {"member": "Cl", "note": "The state at 1.8 Å isn't the lowest that was found. A structure with the guest over 2.4 Å from the site lies 2.54 eV lower, in rev-vdW-DF2 on the structures' mesh, and such structures weren't sought for themselves.", "rev-vdW-DF2": 2.09, "RPBE": 2.59, "BEEF-vdW": 2.16, "r²SCAN+rVV10": 2.38}, {"member": "Ti", "note": "The state at 0.0 Å is 0.03 eV lower with spin in rev-vdW-DF2, with a moment of 1.4 μB. Every method's energy includes that gain, and the structure wasn't relaxed with it.", "rev-vdW-DF2": 0.07}, {"member": "Mn", "rev-vdW-DF2": -3.45, "RPBE": -2.96, "BEEF-vdW": -3.0, "r²SCAN+rVV10": -3.36}, {"member": "Co"}, {"member": "Ni", "note": "The state at 0.0 Å may be a magnet, as its test with spin gave no usable energy.", "rev-vdW-DF2": -0.03, "RPBE": 0.0, "BEEF-vdW": -0.02, "r²SCAN+rVV10": 0.03}, {"member": "Zn"}, {"member": "Ga", "rev-vdW-DF2": -1.88, "RPBE": -1.53, "BEEF-vdW": -1.73, "r²SCAN+rVV10": -1.99}, {"member": "Ge", "rev-vdW-DF2": -0.01, "RPBE": 0.0, "BEEF-vdW": 0.01, "r²SCAN+rVV10": -0.03}, {"member": "As"}, {"member": "Br", "note": "The state at 1.8 Å isn't the lowest that was found. A structure with the guest over 2.4 Å from the site lies 2.86 eV lower, in rev-vdW-DF2 on the structures' mesh, and such structures weren't sought for themselves.", "rev-vdW-DF2": 2.07, "RPBE": 2.56, "BEEF-vdW": 2.16, "r²SCAN+rVV10": 2.47}, {"member": "Zr", "rev-vdW-DF2": 0.3}, {"member": "Nb", "rev-vdW-DF2": 1.1, "RPBE": 1.07, "BEEF-vdW": 1.14, "r²SCAN+rVV10": 1.24}, {"member": "Mo", "note": "The state at 0.0 Å is 0.07 eV lower with spin in rev-vdW-DF2, with a moment of 2.4 μB. Every method's energy includes that gain, and the structure wasn't relaxed with it.", "rev-vdW-DF2": 1.7, "RPBE": 1.69, "BEEF-vdW": 1.74, "r²SCAN+rVV10": 1.86}, {"member": "Ru"}, {"member": "Rh", "rev-vdW-DF2": -0.01, "RPBE": -0.05, "BEEF-vdW": -0.08, "r²SCAN+rVV10": -0.02}, {"member": "Pd", "rev-vdW-DF2": -0.4}, {"member": "Ag"}, {"member": "In", "rev-vdW-DF2": -1.75, "RPBE": -1.37, "BEEF-vdW": -1.69, "r²SCAN+rVV10": -1.69}, {"member": "Sb", "note": "The state at 1.8 Å isn't the lowest that was found. A structure with one of the film's atoms moved by over 1.5 Å lies 0.27 eV lower, in rev-vdW-DF2 on the structures' mesh, and such structures weren't sought for themselves."}, {"member": "I", "note": "At 0.0 Å the guest lies 1.4 Å off the site, beside or over the vacancy, rather than in it. The state at 0.0 Å isn't the lowest that was found. A structure with the guest over 2.4 Å from the site lies 0.15 eV lower, in rev-vdW-DF2 on the structures' mesh, and such structures weren't sought for themselves. The state at 1.8 Å isn't the lowest that was found. A structure with the guest over 2.4 Å from the site lies 3.34 eV lower, in rev-vdW-DF2 on the structures' mesh, and such structures weren't sought for themselves.", "rev-vdW-DF2": 2.22, "RPBE": 2.68, "BEEF-vdW": 2.28, "r²SCAN+rVV10": 2.67}, {"member": "Hf"}, {"member": "Ta", "rev-vdW-DF2": 1.08, "RPBE": 1.07, "BEEF-vdW": 1.16, "r²SCAN+rVV10": 1.22}, {"member": "W", "rev-vdW-DF2": 2.01, "RPBE": 2.03, "BEEF-vdW": 2.13, "r²SCAN+rVV10": 2.21}, {"member": "Pt"}]}, {"quantity": "the energy at the outer site over that at the inner, in eV", "methods_and_checks": ["Plane-wave PAW DFT in VASP 6.6.1, with its usual datasets at 450 eV. rev-vdW-DF2 made the structures, from the proposals of the learned potential PET-MAD. RPBE, BEEF-vdW and r²SCAN+rVV10 are single points on those, with all lengths scaled to each one's own lattice. The face is an ideal one, in a small cell with no other defect, and energies are electronic unless they say otherwise. The outer site is that element's outermost, and the inner one the deepest that was calculated on the same sublattice, each with its depth under the face's outermost atoms. B, C, N, O, P, S, the halogens, Ga, As, In and Sb are counted from their hydrides less H2, H from H2, Mn from its free atom, and the rest from their solids. Our check against measurements, mostly quoted ones, had only lone atoms in pure metals, with no halogen and only two on a lattice site. It added the interstitials' zero-point energies. For the deepest H's energy against the enthalpy of solution in the bulk, in 14 cases (H), rev-vdW-DF2 was off by a mean 0.11 eV (24% of their mean size), and by 21% in the changes between them, which met our mark. The first figure is 42% in RPBE, 52% in BEEF-vdW and 23% in r²SCAN+rVV10. For the face's state against the deepest, beside the enthalpy of segregation, in 15 cases (C, S, Si and H), rev-vdW-DF2 was off by a mean 0.29 eV (23% of their mean size), and by 56% in the changes between them, which missed our mark. The first figure is 25% in RPBE, 25% in BEEF-vdW and 30% in r²SCAN+rVV10. Those on a lattice site were off by 0.70 eV (50%) and 0.75 eV (79%), against measurements that we had marked beforehand as weak."], "members": [{"member": "H", "note": "At 0.0 Å the guest lies 2.2 Å off the site, at the side of the vacancy, whose own cost these energies include. At 5.4 Å the guest lies 1.7 Å off the site, at the side of the vacancy, whose own cost these energies include.", "rev-vdW-DF2": -0.96, "RPBE": -0.88, "r²SCAN+rVV10": -1.07}, {"member": "B", "rev-vdW-DF2": -0.57, "RPBE": -0.65}, {"member": "N", "note": "At 0.0 Å the guest lies 1.9 Å off the site, beside or over the vacancy, rather than in it. At 5.4 Å the guest lies 1.7 Å off the site, beside or over the vacancy, rather than in it.", "rev-vdW-DF2": -1.34, "RPBE": -1.29, "BEEF-vdW": -1.24, "r²SCAN+rVV10": -1.5}, {"member": "O", "note": "At 0.0 Å the guest lies 2.2 Å off the site, beside or over the vacancy, rather than in it. At 5.4 Å the guest lies 0.9 Å off the site, beside or over the vacancy, rather than in it. The state at 1.8 Å isn't the lowest that was found. A structure with the guest over 2.4 Å from the site lies 1.61 eV lower, in rev-vdW-DF2 on the structures' mesh, and such structures weren't sought for themselves.", "rev-vdW-DF2": -1.72, "RPBE": -1.77, "BEEF-vdW": -1.63, "r²SCAN+rVV10": -1.89}, {"member": "F", "note": "At 0.0 Å the guest lies 2.3 Å off the site, beside or over the vacancy, rather than in it. The state at 1.8 Å isn't the lowest that was found. A structure with the guest over 2.4 Å from the site lies 1.33 eV lower, in rev-vdW-DF2 on the structures' mesh, and such structures weren't sought for themselves.", "rev-vdW-DF2": -1.92, "RPBE": -1.99, "BEEF-vdW": -1.83, "r²SCAN+rVV10": -2.13}, {"member": "Mg", "rev-vdW-DF2": -0.64, "r²SCAN+rVV10": -0.79}, {"member": "Al", "rev-vdW-DF2": -0.01, "r²SCAN+rVV10": -0.08}, {"member": "Si", "RPBE": -0.08, "BEEF-vdW": -0.03, "r²SCAN+rVV10": -0.25}, {"member": "P", "rev-vdW-DF2": -0.7, "RPBE": -0.65, "r²SCAN+rVV10": -0.87}, {"member": "S", "note": "At 0.0 Å the guest lies 2.3 Å off the site, beside or over the vacancy, rather than in it. The state at 1.8 Å isn't the lowest that was found. A structure with the guest over 2.4 Å from the site lies 1.66 eV lower, in rev-vdW-DF2 on the structures' mesh, and such structures weren't sought for themselves.", "rev-vdW-DF2": -1.58, "RPBE": -1.76, "BEEF-vdW": -1.63, "r²SCAN+rVV10": -1.87}, {"member": "Ti", "note": "The state at 0.0 Å is 0.03 eV lower with spin in rev-vdW-DF2, with a moment of 1.4 μB. Every method's energy includes that gain, and the structure wasn't relaxed with it."}, {"member": "Mn", "rev-vdW-DF2": 0.1, "RPBE": 0.1}, {"member": "Co", "rev-vdW-DF2": 0.45, "RPBE": 0.31}, {"member": "Ni", "note": "The state at 0.0 Å may be a magnet, as its test with spin gave no usable energy.", "rev-vdW-DF2": 0.39, "RPBE": 0.36, "r²SCAN+rVV10": 0.39}, {"member": "Zn", "rev-vdW-DF2": -0.25, "RPBE": -0.21, "BEEF-vdW": -0.2}, {"member": "Ga", "rev-vdW-DF2": -0.36, "BEEF-vdW": -0.26, "r²SCAN+rVV10": -0.39}, {"member": "Ge", "rev-vdW-DF2": -0.58, "BEEF-vdW": -0.45}, {"member": "As", "rev-vdW-DF2": -0.98, "RPBE": -0.87, "BEEF-vdW": -0.82, "r²SCAN+rVV10": -1.19}, {"member": "Zr", "rev-vdW-DF2": 0.0, "r²SCAN+rVV10": -0.26}, {"member": "Nb", "RPBE": 0.8, "BEEF-vdW": 0.83}, {"member": "Mo", "note": "The state at 0.0 Å is 0.07 eV lower with spin in rev-vdW-DF2, with a moment of 2.4 μB. Every method's energy includes that gain, and the structure wasn't relaxed with it.", "rev-vdW-DF2": 0.89, "RPBE": 0.92, "BEEF-vdW": 0.94, "r²SCAN+rVV10": 0.79}, {"member": "Ru", "rev-vdW-DF2": 0.83, "RPBE": 0.79, "BEEF-vdW": 0.81, "r²SCAN+rVV10": 0.76}, {"member": "Rh", "RPBE": 0.47, "BEEF-vdW": 0.49, "r²SCAN+rVV10": 0.44}, {"member": "Pd", "rev-vdW-DF2": 0.03, "RPBE": -0.02, "BEEF-vdW": 0.0, "r²SCAN+rVV10": -0.08}, {"member": "Ag", "rev-vdW-DF2": -0.55, "RPBE": -0.57, "r²SCAN+rVV10": -0.68}, {"member": "In", "rev-vdW-DF2": -1.09, "RPBE": -0.95, "r²SCAN+rVV10": -1.22}, {"member": "Sb", "note": "The state at 1.8 Å isn't the lowest that was found. A structure with one of the film's atoms moved by over 1.5 Å lies 0.27 eV lower, in rev-vdW-DF2 on the structures' mesh, and such structures weren't sought for themselves.", "rev-vdW-DF2": -1.61, "RPBE": -1.38, "BEEF-vdW": -1.34, "r²SCAN+rVV10": -1.88}, {"member": "I", "note": "At 0.0 Å the guest lies 1.4 Å off the site, beside or over the vacancy, rather than in it. The state at 0.0 Å isn't the lowest that was found. A structure with the guest over 2.4 Å from the site lies 0.15 eV lower, in rev-vdW-DF2 on the structures' mesh, and such structures weren't sought for themselves. The state at 1.8 Å isn't the lowest that was found. A structure with the guest over 2.4 Å from the site lies 3.34 eV lower, in rev-vdW-DF2 on the structures' mesh, and such structures weren't sought for themselves.", "rev-vdW-DF2": -3.65, "RPBE": -3.49, "BEEF-vdW": -3.48, "r²SCAN+rVV10": -4.2}, {"member": "Hf", "RPBE": 0.42, "BEEF-vdW": 0.5}, {"member": "Ta", "rev-vdW-DF2": 0.95, "BEEF-vdW": 1.1}, {"member": "W", "rev-vdW-DF2": 1.22, "RPBE": 1.26, "BEEF-vdW": 1.3, "r²SCAN+rVV10": 1.15}, {"member": "Pt", "BEEF-vdW": 0.2}]}]}